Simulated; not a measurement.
{"material": "amorphous Si₀.₈Hf₀.₂O₁.₇₁N₀.₁₉ on 4H-SiC", "family": "amorphous insulators on GaN and silicon carbide", "design": {"channel": "4H-SiC", "host": "Si", "guest": "Hf", "share": 0.2, "nitrogen": 0.1}, "what": "one periodic stack of amorphous Si₀.₈Hf₀.₂O₁.₇₁N₀.₁₉ and 4H-SiC(0001), with two interfaces", "formula": "Hf7C120H24N8O70Si148", "method": "Quenched from the melt with the learned potential PET-MAD, and partly relaxed in r²SCAN with the channel's inner planes held. The barriers use this stack's line-up, HSE06 edges for the channel, and dielectric-dependent PBE0 edges for the vibrating glass. The channel is two mirrored halves, whose backs are capped with hydrogen and face each other across a gap.", "check_against_measurements": {"summary": "Barriers for holes were compared with 18 photoemission values from three groups, mostly of simple oxides on GaN. A change of insulator within one group's values was 0.63 eV off, against 1.03 eV for predicting no change, but among the metal oxides alone it was hardly better than predicting no change. Barriers for electrons failed the same check (1.6 eV off, no better than no change), and oxynitrides, the interface's own dipole and the other properties are unchecked.", "properties": {"barrier for holes": {"bar": "missed, with an error in a change of 0.63 eV, where 0.5 was allowed and predicting no change gives 1.03", "least_change_taken_as_resolved": "0.65 eV"}}, "failed": {"barrier for electrons": "an error in a change of 1.63 eV, against a bar of 0.50 and 1.60 for predicting no change"}}, "known_limit": "Against 12 measured cases on GaN and SiC, ten of this method's conduction edges were within about 0.8 eV, as often high as low. MgO's was about 3 eV too low, and that of an oxide of Al and Ti 1.5 eV too high. So a change in the barrier for electrons between insulators was no better than predicting none.", "caveats": ["By our own rule, a cell is partly crystallised if its cations' strongest Bragg peak is over half a perfect crystal's. Glassy ones have 0.15 to 0.4 of it, and some lie between.", "The hybrid's gaps of these glasses can miss those of real films by about 2 eV either way. Silica's is 9.9 eV against a measured 8.9 (Afanas'ev and Stesmans, 2000), and MgO's barriers on GaN are 2.3 eV for holes and 0.1 for electrons, against a measured 1.2 and 2.8 (Supardan and colleagues, 2019)."], "against_photoemission": "This very pair wasn't compared. In the check's SiO₂ on 4H-SiC, the insulator's conduction edge over the channel's valence edge is 0.13 eV above one group's measured value, and the barrier for holes is 0.88 eV above one group's measured value. Nitrogen moves the valence edge, and this design may miss by another amount.", "quench_ps": 13.8, "partly_crystallised": false, "strongest_bragg_peak_of_the_cations": 0.232, "barriers_ev": {"electrons": 2.384, "holes": 2.037}, "r2scan_gap_at_one_k_point_ev": 1.989, "largest_force_left_ev_angstrom": 0.099, "structure_from_learned_potential": {"lattice_angstrom": [[9.228, 5.328, 0.0], [-9.228, 5.328, 0.0], [0.0, 0.0, 45.238]], "sites_fractional": [["Si", 0.9952, 0.4994, 0.6038], ["Si", 0.1744, 0.8384, 0.6058], ["Si", 0.9938, 0.9974, 0.6059], ["Si", 0.1632, 0.3343, 0.6048], ["Si", 0.3259, 0.6626, 0.6076], ["Si", 0.325, 0.1687, 0.6058], ["Si", 0.5009, 0.5011, 0.6071], ["Si", 0.6647, 0.8331, 0.6057], ["Si", 0.5021, 0.0117, 0.609], ["Si", 0.6643, 0.334, 0.6041], ["Si", 0.836, 0.6667, 0.6085], ["Si", 0.8321, 0.1623, 0.6056], ["C", 0.1653, 0.6673, 0.5917], ["C", 0.3361, 0.007, 0.5922], ["C", 0.1595, 0.1659, 0.5918], ["C", 0.3339, 0.5013, 0.5925], ["C", 0.4947, 0.8349, 0.5953], ["C", 0.4953, 0.3332, 0.5921], ["C", 0.6679, 0.6668, 0.5932], ["C", 0.83, 0.9972, 0.5905], ["C", 0.6681, 0.1676, 0.5921], ["C", 0.831, 0.5016, 0.5916], ["C", 0.0023, 0.8339, 0.5935], ["C", 0.9963, 0.332, 0.5912], ["Si", 0.1669, 0.6671, 0.5501], ["Si", 0.3344, 0.0016, 0.5504], ["Si", 0.1651, 0.1663, 0.55], ["Si", 0.3339, 0.5007, 0.5504], ["Si", 0.4985, 0.8337, 0.5514], ["Si", 0.4987, 0.3333, 0.5502], ["Si", 0.6672, 0.6666, 0.5508], ["Si", 0.8329, 0.9995, 0.5497], ["Si", 0.6667, 0.1662, 0.5503], ["Si", 0.833, 0.5008, 0.55], ["Si", 0.0002, 0.8332, 0.5508], ["Si", 0.9989, 0.3326, 0.5498], ["C", 0.1667, 0.5, 0.5363], ["C", 0.3333, 0.8333, 0.5363], ["C", 0.1667, 1.0, 0.5363], ["C", 0.3333, 0.3333, 0.5363], ["C", 0.5, 0.6667, 0.5363], ["C", 0.5, 0.1667, 0.5363], ["C", 0.6667, 0.5, 0.5363], ["C", 0.8333, 0.8333, 0.5363], ["C", 0.6667, 1.0, 0.5363], ["C", 0.8333, 0.3333, 0.5363], ["C", 0.0, 0.6667, 0.5363], ["C", 0.0, 0.1667, 0.5363], ["Si", 0.1667, 0.5, 0.4945], ["Si", 0.3333, 0.8333, 0.4945], ["Si", 0.1667, 1.0, 0.4945], ["Si", 0.3333, 0.3333, 0.4945], ["Si", 0.5, 0.6667, 0.4945], ["Si", 0.5, 0.1667, 0.4945], ["Si", 0.6667, 0.5, 0.4945], ["Si", 0.8333, 0.8333, 0.4945], ["Si", 0.6667, 1.0, 0.4945], ["Si", 0.8333, 0.3333, 0.4945], ["Si", 0.0, 0.6667, 0.4945], ["Si", 0.0, 0.1667, 0.4945], ["C", 0.1667, 0.6667, 0.4805], ["C", 0.3333, 0.0, 0.4805], ["C", 0.1667, 0.1667, 0.4805], ["C", 0.3333, 0.5, 0.4805], ["C", 0.5, 0.8333, 0.4805], ["C", 0.5, 0.3333, 0.4805], ["C", 0.6667, 0.6667, 0.4805], ["C", 0.8333, 0.0, 0.4805], ["C", 0.6667, 0.1667, 0.4805], ["C", 0.8333, 0.5, 0.4805], ["C", 0.0, 0.8333, 0.4805], ["C", 0.0, 0.3333, 0.4805], ["Si", 0.1667, 0.6667, 0.4388], ["Si", 0.3333, 0.0, 0.4388], ["Si", 0.1667, 0.1667, 0.4388], ["Si", 0.3333, 0.5, 0.4388], ["Si", 0.5, 0.8333, 0.4388], ["Si", 0.5, 0.3333, 0.4388], ["Si", 0.6667, 0.6667, 0.4388], ["Si", 0.8333, 0.0, 0.4388], ["Si", 0.6667, 0.1667, 0.4388], ["Si", 0.8333, 0.5, 0.4388], ["Si", 0.0, 0.8333, 0.4388], ["Si", 0.0, 0.3333, 0.4388], ["C", 1.0, 0.5, 0.425], ["C", 0.1667, 0.8333, 0.425], ["C", 0.0, 0.0, 0.425], ["C", 0.1667, 0.3333, 0.425], ["C", 0.3333, 0.6667, 0.425], ["C", 0.3333, 0.1667, 0.425], ["C", 0.5, 0.5, 0.425], ["C", 0.6667, 0.8333, 0.425], ["C", 0.5, 1.0, 0.425], ["C", 0.6667, 0.3333, 0.425], ["C", 0.8333, 0.6667, 0.425], ["C", 0.8333, 0.1667, 0.425], ["Si", 1.0, 0.5, 0.3831], ["Si", 0.1667, 0.8333, 0.3831], ["Si", 0.0, 0.0, 0.3831], ["Si", 0.1667, 0.3333, 0.3831], ["Si", 0.3333, 0.6667, 0.3831], ["Si", 0.3333, 0.1667, 0.3831], ["Si", 0.5, 0.5, 0.3831], ["Si", 0.6667, 0.8333, 0.3831], ["Si", 0.5, 1.0, 0.3831], ["Si", 0.6667, 0.3333, 0.3831], ["Si", 0.8333, 0.6667, 0.3831], ["Si", 0.8333, 0.1667, 0.3831], ["C", 0.1667, 0.6667, 0.3692], ["C", 0.3333, 0.0, 0.3692], ["C", 0.1667, 0.1667, 0.3692], ["C", 0.3333, 0.5, 0.3692], ["C", 0.5, 0.8333, 0.3692], ["C", 0.5, 0.3333, 0.3692], ["C", 0.6667, 0.6667, 0.3692], ["C", 0.8333, 0.0, 0.3692], ["C", 0.6667, 0.1667, 0.3692], ["C", 0.8333, 0.5, 0.3692], ["C", 0.0, 0.8333, 0.3692], ["C", 0.0, 0.3333, 0.3692], ["H", 0.1667, 0.6667, 0.3456], ["H", 0.3333, 0.0, 0.3456], ["H", 0.1667, 0.1667, 0.3456], ["H", 0.3333, 0.5, 0.3456], ["H", 0.5, 0.8333, 0.3456], ["H", 0.5, 0.3333, 0.3456], ["H", 0.6667, 0.6667, 0.3456], ["H", 0.8333, 0.0, 0.3456], ["H", 0.6667, 0.1667, 0.3456], ["H", 0.8333, 0.5, 0.3456], ["H", 0.0, 0.8333, 0.3456], ["H", 0.0, 0.3333, 0.3456], ["Si", 0.9941, 0.4924, 0.9993], ["Si", 0.1641, 0.8364, 0.001], ["Si", 0.001, 0.0038, 0.9995], ["Si", 0.1657, 0.341, 0.9991], ["Si", 0.3341, 0.673, 0.9978], ["Si", 0.3346, 0.1689, 0.0018], ["Si", 0.5032, 0.5097, 0.0004], ["Si", 0.6734, 0.8413, 0.9994], ["Si", 0.5009, 0.0046, 0.0008], ["Si", 0.6635, 0.3332, 0.0002], ["Si", 0.8312, 0.6682, 0.002], ["Si", 0.8302, 0.1646, 0.0016], ["C", 0.1636, 0.6663, 0.012], ["C", 0.3331, 0.0017, 0.0149], ["C", 0.1686, 0.1721, 0.0127], ["C", 0.3337, 0.5057, 0.0128], ["C", 0.5015, 0.8373, 0.0124], ["C", 0.4991, 0.3378, 0.0134], ["C", 0.6668, 0.6718, 0.0156], ["C", 0.8369, 0.0027, 0.0149], ["C", 0.6656, 0.1696, 0.0148], ["C", 0.8315, 0.4991, 0.0132], ["C", 0.9991, 0.8365, 0.0143], ["C", 0.9987, 0.3322, 0.0147], ["Si", 0.1662, 0.6663, 0.055], ["Si", 0.3334, 0.0002, 0.0563], ["Si", 0.1668, 0.1679, 0.0554], ["Si", 0.3334, 0.5015, 0.0552], ["Si", 0.5002, 0.8337, 0.0551], ["Si", 0.4999, 0.3342, 0.0558], ["Si", 0.6665, 0.6679, 0.0562], ["Si", 0.8342, 0.9999, 0.056], ["Si", 0.6666, 0.1672, 0.0561], ["Si", 0.833, 0.4992, 0.0555], ["Si", 0.9995, 0.8342, 0.0559], ["Si", 1.0, 0.3331, 0.0559], ["C", 0.1667, 0.5, 0.0695], ["C", 0.3333, 0.8333, 0.0695], ["C", 0.1667, 1.0, 0.0695], ["C", 0.3333, 0.3333, 0.0695], ["C", 0.5, 0.6667, 0.0695], ["C", 0.5, 0.1667, 0.0695], ["C", 0.6667, 0.5, 0.0695], ["C", 0.8333, 0.8333, 0.0695], ["C", 0.6667, 1.0, 0.0695], ["C", 0.8333, 0.3333, 0.0695], ["C", 0.0, 0.6667, 0.0695], ["C", 0.0, 0.1667, 0.0695], ["Si", 0.1667, 0.5, 0.1113], ["Si", 0.3333, 0.8333, 0.1113], ["Si", 0.1667, 1.0, 0.1113], ["Si", 0.3333, 0.3333, 0.1113], ["Si", 0.5, 0.6667, 0.1113], ["Si", 0.5, 0.1667, 0.1113], ["Si", 0.6667, 0.5, 0.1113], ["Si", 0.8333, 0.8333, 0.1113], ["Si", 0.6667, 1.0, 0.1113], ["Si", 0.8333, 0.3333, 0.1113], ["Si", 0.0, 0.6667, 0.1113], ["Si", 0.0, 0.1667, 0.1113], ["C", 0.1667, 0.6667, 0.1253], ["C", 0.3333, 0.0, 0.1253], ["C", 0.1667, 0.1667, 0.1253], ["C", 0.3333, 0.5, 0.1253], ["C", 0.5, 0.8333, 0.1253], ["C", 0.5, 0.3333, 0.1253], ["C", 0.6667, 0.6667, 0.1253], ["C", 0.8333, 0.0, 0.1253], ["C", 0.6667, 0.1667, 0.1253], ["C", 0.8333, 0.5, 0.1253], ["C", 0.0, 0.8333, 0.1253], ["C", 0.0, 0.3333, 0.1253], ["Si", 0.1667, 0.6667, 0.167], ["Si", 0.3333, 0.0, 0.167], ["Si", 0.1667, 0.1667, 0.167], ["Si", 0.3333, 0.5, 0.167], ["Si", 0.5, 0.8333, 0.167], ["Si", 0.5, 0.3333, 0.167], ["Si", 0.6667, 0.6667, 0.167], ["Si", 0.8333, 0.0, 0.167], ["Si", 0.6667, 0.1667, 0.167], ["Si", 0.8333, 0.5, 0.167], ["Si", 0.0, 0.8333, 0.167], ["Si", 0.0, 0.3333, 0.167], ["C", 1.0, 0.5, 0.1808], ["C", 0.1667, 0.8333, 0.1808], ["C", 0.0, 0.0, 0.1808], ["C", 0.1667, 0.3333, 0.1808], ["C", 0.3333, 0.6667, 0.1808], ["C", 0.3333, 0.1667, 0.1808], ["C", 0.5, 0.5, 0.1808], ["C", 0.6667, 0.8333, 0.1808], ["C", 0.5, 1.0, 0.1808], ["C", 0.6667, 0.3333, 0.1808], ["C", 0.8333, 0.6667, 0.1808], ["C", 0.8333, 0.1667, 0.1808], ["Si", 1.0, 0.5, 0.2226], ["Si", 0.1667, 0.8333, 0.2226], ["Si", 0.0, 0.0, 0.2226], ["Si", 0.1667, 0.3333, 0.2226], ["Si", 0.3333, 0.6667, 0.2226], ["Si", 0.3333, 0.1667, 0.2226], ["Si", 0.5, 0.5, 0.2226], ["Si", 0.6667, 0.8333, 0.2226], ["Si", 0.5, 1.0, 0.2226], ["Si", 0.6667, 0.3333, 0.2226], ["Si", 0.8333, 0.6667, 0.2226], ["Si", 0.8333, 0.1667, 0.2226], ["C", 0.1667, 0.6667, 0.2366], ["C", 0.3333, 0.0, 0.2366], ["C", 0.1667, 0.1667, 0.2366], ["C", 0.3333, 0.5, 0.2366], ["C", 0.5, 0.8333, 0.2366], ["C", 0.5, 0.3333, 0.2366], ["C", 0.6667, 0.6667, 0.2366], ["C", 0.8333, 0.0, 0.2366], ["C", 0.6667, 0.1667, 0.2366], ["C", 0.8333, 0.5, 0.2366], ["C", 0.0, 0.8333, 0.2366], ["C", 0.0, 0.3333, 0.2366], ["H", 0.1667, 0.6667, 0.2602], ["H", 0.3333, 0.0, 0.2602], ["H", 0.1667, 0.1667, 0.2602], ["H", 0.3333, 0.5, 0.2602], ["H", 0.5, 0.8333, 0.2602], ["H", 0.5, 0.3333, 0.2602], ["H", 0.6667, 0.6667, 0.2602], ["H", 0.8333, 0.0, 0.2602], ["H", 0.6667, 0.1667, 0.2602], ["H", 0.8333, 0.5, 0.2602], ["H", 0.0, 0.8333, 0.2602], ["H", 0.0, 0.3333, 0.2602], ["O", 0.5149, 0.0499, 0.6446], ["N", 0.4746, 0.034, 0.7873], ["O", 0.5605, 0.5163, 0.7501], ["O", 0.0027, 0.4937, 0.6401], ["O", 0.4317, 0.6891, 0.9068], ["N", 0.4957, 0.1506, 0.9105], ["Si", 0.5264, 0.4806, 0.6779], ["Si", 0.5074, 0.165, 0.948], ["O", 0.775, 0.2648, 0.6862], ["Si", 0.2564, 0.1731, 0.6764], ["O", 0.5009, 0.1467, 0.7316], ["N", 0.6979, 0.8434, 0.9618], ["Si", 0.1664, 0.9999, 0.9491], ["O", 0.742, 0.2686, 0.7625], ["N", 0.0253, 0.0181, 0.9605], ["N", 0.6839, 0.7913, 0.7451], ["O", 0.6143, 0.7572, 0.8634], ["Si", 0.3064, 0.6932, 0.9263], ["O", 0.0836, 0.2243, 0.8172], ["Si", 0.5564, 0.3738, 0.8208], ["O", 0.2978, 0.174, 0.6415], ["O", 0.3541, 0.5129, 0.862], ["O", 0.1289, 0.6988, 0.8708], ["Hf", 0.8659, 0.0372, 0.9363], ["O", 0.3243, 0.8503, 0.9178], ["Si", 0.9249, 0.3575, 0.7043], ["O", 0.2012, 0.006, 0.9146], ["O", 0.1909, 0.3044, 0.7405], ["O", 0.6825, 0.8484, 0.6418], ["O", 0.1651, 0.8626, 0.9652], ["Hf", 0.7085, 0.646, 0.7769], ["O", 0.7056, 0.6797, 0.918], ["O", 0.8144, 0.1991, 0.849], ["O", 0.9666, 0.0192, 0.7368], ["O", 0.4213, 0.3287, 0.8869], ["O", 0.6259, 0.5465, 0.8163], ["N", 0.1401, 0.5444, 0.9171], ["O", 0.0952, 0.7296, 0.6875], ["O", 0.9385, 0.2384, 0.7236], ["O", 0.5533, 0.3108, 0.7884], ["Si", 0.7918, 0.6118, 0.9009], ["Hf", 0.2709, 0.9582, 0.7868], ["O", 0.9085, 0.4396, 0.8742], ["O", 0.8015, 0.9674, 0.6912], ["O", 0.6575, 0.338, 0.6395], ["Si", 0.0564, 0.395, 0.9406], ["O", 0.3372, 0.1469, 0.9629], ["Hf", 0.9597, 0.1383, 0.8519], ["O", 0.0856, 0.4431, 0.688], ["O", 0.8118, 0.6617, 0.9664], ["O", 0.5068, 0.5053, 0.6433], ["O", 0.395, 0.3224, 0.6881], ["O", 0.2884, 0.6302, 0.644], ["Si", 0.8075, 0.3473, 0.8457], ["Si", 0.2362, 0.2619, 0.803], ["O", 0.4985, 0.0252, 0.9645], ["Si", 0.823, 0.8857, 0.7205], ["Si", 0.3149, 0.3479, 0.8649], ["O", 0.1965, 0.8058, 0.8179], ["Si", 0.2391, 0.4558, 0.7584], ["O", 0.8747, 0.6264, 0.7712], ["O", 0.8135, 0.1407, 0.9665], ["O", 0.6318, 0.3097, 0.9638], ["O", 0.8334, 0.1354, 0.6418], ["O", 0.3044, 0.42, 0.7881], ["O", 0.3713, 0.5996, 0.7432], ["Hf", 0.9101, 0.4599, 0.7705], ["O", 0.2311, 0.1225, 0.7898], ["Si", 0.0297, 0.5741, 0.8933], ["O", 0.8694, 0.4275, 0.8148], ["Si", 0.3359, 0.989, 0.9008], ["O", 0.1618, 0.3639, 0.9632], ["N", 0.2822, 0.0397, 0.6898], ["O", 0.8486, 0.6622, 0.6442], ["O", 0.6604, 0.456, 0.6874], ["O", 0.369, 0.3104, 0.8314], ["Si", 0.2403, 0.8673, 0.676], ["O", 0.333, 0.6841, 0.9616], ["O", 0.8469, 0.9661, 0.8926], ["O", 0.3223, 0.9699, 0.8656], ["O", 0.1516, 0.2381, 0.8734], ["O", 0.9768, 0.4551, 0.964], ["Si", 0.3536, 0.9979, 0.7204], ["O", 0.9082, 0.4844, 0.7208], ["Si", 0.8244, 0.988, 0.656], ["Si", 0.0535, 0.1816, 0.7224], ["O", 0.8703, 0.9334, 0.8385], ["O", 0.527, 0.5388, 0.9645], ["O", 0.5272, 0.6097, 0.6967], ["O", 0.1059, 0.4804, 0.7663], ["O", 0.2327, 0.9104, 0.7447], ["Si", 0.7865, 0.834, 0.8667], ["O", 0.6851, 0.4387, 0.9041], ["O", 0.9701, 0.9908, 0.6423], ["O", 0.8261, 0.7051, 0.8705], ["O", 0.8632, 0.7678, 0.7074], ["N", 0.6259, 0.3189, 0.8506], ["Si", 0.2579, 0.8082, 0.8497], ["O", 0.9446, 0.6368, 0.9132], ["O", 0.1562, 0.3502, 0.6409], ["O", 0.3747, 0.8832, 0.6984], ["O", 0.2141, 0.8562, 0.6408], ["Hf", 0.5851, 0.218, 0.674], ["Si", 0.4466, 0.6823, 0.871], ["Si", 0.5697, 0.1831, 0.7684], ["O", 0.1128, 0.1689, 0.6897], ["Si", 0.1389, 0.4832, 0.6546], ["O", 0.9674, 0.2479, 0.9217], ["Si", 0.5594, 0.3044, 0.8863], ["Si", 0.5322, 0.6355, 0.7322], ["O", 0.3843, 0.7676, 0.8524], ["Si", 0.6785, 0.6807, 0.9526], ["Hf", 0.8828, 0.6238, 0.6863]]}, "structure_after_r2scan": {"lattice_angstrom": [[9.228, 5.328, 0.0], [-9.228, 5.328, 0.0], [0.0, 0.0, 45.238]], "sites_fractional": [["Si", 0.9955, 0.4969, 0.6038], ["Si", 0.1747, 0.8358, 0.6054], ["Si", 0.9945, 0.9959, 0.6055], ["Si", 0.1641, 0.3326, 0.6044], ["Si", 0.3263, 0.6606, 0.6073], ["Si", 0.3244, 0.1647, 0.6053], ["Si", 0.5015, 0.4986, 0.6068], ["Si", 0.6648, 0.831, 0.6056], ["Si", 0.5023, 0.0096, 0.6088], ["Si", 0.6642, 0.3317, 0.6042], ["Si", 0.8376, 0.6654, 0.6081], ["Si", 0.8325, 0.1604, 0.6054], ["C", 0.165, 0.665, 0.5915], ["C", 0.336, 0.0044, 0.5918], ["C", 0.1601, 0.1645, 0.5916], ["C", 0.3351, 0.4998, 0.5924], ["C", 0.4952, 0.8332, 0.5952], ["C", 0.4952, 0.3308, 0.5921], ["C", 0.6683, 0.6651, 0.5932], ["C", 0.8301, 0.9954, 0.5903], ["C", 0.6685, 0.1663, 0.592], ["C", 0.8311, 0.4993, 0.5916], ["C", 0.0033, 0.8328, 0.5933], ["C", 0.9967, 0.3301, 0.5911], ["Si", 0.1667, 0.6665, 0.55], ["Si", 0.3346, 0.0013, 0.5503], ["Si", 0.1651, 0.1661, 0.55], ["Si", 0.3342, 0.5004, 0.5505], ["Si", 0.4985, 0.8334, 0.5514], ["Si", 0.4986, 0.3327, 0.5503], ["Si", 0.6673, 0.6662, 0.5509], ["Si", 0.8329, 0.9992, 0.5496], ["Si", 0.6669, 0.166, 0.5504], ["Si", 0.833, 0.5002, 0.5501], ["Si", 0.0005, 0.8331, 0.5508], ["Si", 0.9988, 0.3321, 0.5498], ["C", 0.1667, 0.5, 0.5363], ["C", 0.3333, 0.8333, 0.5363], ["C", 0.1667, 1.0, 0.5363], ["C", 0.3333, 0.3333, 0.5363], ["C", 0.5, 0.6667, 0.5363], ["C", 0.5, 0.1667, 0.5363], ["C", 0.6667, 0.5, 0.5363], ["C", 0.8333, 0.8333, 0.5363], ["C", 0.6667, 1.0, 0.5363], ["C", 0.8333, 0.3333, 0.5363], ["C", 0.0, 0.6667, 0.5363], ["C", 0.0, 0.1667, 0.5363], ["Si", 0.1667, 0.5, 0.4945], ["Si", 0.3333, 0.8333, 0.4945], ["Si", 0.1667, 1.0, 0.4945], ["Si", 0.3333, 0.3333, 0.4945], ["Si", 0.5, 0.6667, 0.4945], ["Si", 0.5, 0.1667, 0.4945], ["Si", 0.6667, 0.5, 0.4945], ["Si", 0.8333, 0.8333, 0.4945], ["Si", 0.6667, 1.0, 0.4945], ["Si", 0.8333, 0.3333, 0.4945], ["Si", 0.0, 0.6667, 0.4945], ["Si", 0.0, 0.1667, 0.4945], ["C", 0.1667, 0.6667, 0.4805], ["C", 0.3333, 0.0, 0.4805], ["C", 0.1667, 0.1667, 0.4805], ["C", 0.3333, 0.5, 0.4805], ["C", 0.5, 0.8333, 0.4805], ["C", 0.5, 0.3333, 0.4805], ["C", 0.6667, 0.6667, 0.4805], ["C", 0.8333, 0.0, 0.4805], ["C", 0.6667, 0.1667, 0.4805], ["C", 0.8333, 0.5, 0.4805], ["C", 0.0, 0.8333, 0.4805], ["C", 0.0, 0.3333, 0.4805], ["Si", 0.1667, 0.6667, 0.4388], ["Si", 0.3333, 0.0, 0.4388], ["Si", 0.1667, 0.1667, 0.4388], ["Si", 0.3333, 0.5, 0.4388], ["Si", 0.5, 0.8333, 0.4388], ["Si", 0.5, 0.3333, 0.4388], ["Si", 0.6667, 0.6667, 0.4388], ["Si", 0.8333, 0.0, 0.4388], ["Si", 0.6667, 0.1667, 0.4388], ["Si", 0.8333, 0.5, 0.4388], ["Si", 0.0, 0.8333, 0.4388], ["Si", 0.0, 0.3333, 0.4388], ["C", 1.0, 0.5, 0.425], ["C", 0.1667, 0.8333, 0.425], ["C", 0.0, 0.0, 0.425], ["C", 0.1667, 0.3333, 0.425], ["C", 0.3333, 0.6667, 0.425], ["C", 0.3333, 0.1667, 0.425], ["C", 0.5, 0.5, 0.425], ["C", 0.6667, 0.8333, 0.425], ["C", 0.5, 1.0, 0.425], ["C", 0.6667, 0.3333, 0.425], ["C", 0.8333, 0.6667, 0.425], ["C", 0.8333, 0.1667, 0.425], ["Si", 1.0, 0.5, 0.3831], ["Si", 0.1667, 0.8333, 0.3831], ["Si", 0.0, 0.0, 0.3831], ["Si", 0.1667, 0.3333, 0.3831], ["Si", 0.3333, 0.6667, 0.3831], ["Si", 0.3333, 0.1667, 0.3831], ["Si", 0.5, 0.5, 0.3831], ["Si", 0.6667, 0.8333, 0.3831], ["Si", 0.5, 1.0, 0.3831], ["Si", 0.6667, 0.3333, 0.3831], ["Si", 0.8333, 0.6667, 0.3831], ["Si", 0.8333, 0.1667, 0.3831], ["C", 0.1667, 0.6667, 0.3692], ["C", 0.3333, 0.0, 0.3692], ["C", 0.1667, 0.1667, 0.3692], ["C", 0.3333, 0.5, 0.3692], ["C", 0.5, 0.8333, 0.3692], ["C", 0.5, 0.3333, 0.3692], ["C", 0.6667, 0.6667, 0.3692], ["C", 0.8333, 0.0, 0.3692], ["C", 0.6667, 0.1667, 0.3692], ["C", 0.8333, 0.5, 0.3692], ["C", 0.0, 0.8333, 0.3692], ["C", 0.0, 0.3333, 0.3692], ["H", 0.1667, 0.6667, 0.3456], ["H", 0.3333, 0.0, 0.3456], ["H", 0.1667, 0.1667, 0.3456], ["H", 0.3333, 0.5, 0.3456], ["H", 0.5, 0.8333, 0.3456], ["H", 0.5, 0.3333, 0.3456], ["H", 0.6667, 0.6667, 0.3456], ["H", 0.8333, 0.0, 0.3456], ["H", 0.6667, 0.1667, 0.3456], ["H", 0.8333, 0.5, 0.3456], ["H", 0.0, 0.8333, 0.3456], ["H", 0.0, 0.3333, 0.3456], ["Si", 0.9954, 0.4902, 0.9988], ["Si", 0.1651, 0.8341, 0.0008], ["Si", 0.0024, 0.0017, 0.9991], ["Si", 0.1668, 0.3386, 0.9992], ["Si", 0.335, 0.6702, 0.9977], ["Si", 0.3353, 0.1668, 0.0016], ["Si", 0.5035, 0.5068, 0.0002], ["Si", 0.6738, 0.8385, 0.9987], ["Si", 0.5013, 0.0024, 0.0007], ["Si", 0.6641, 0.3311, 1.0], ["Si", 0.8324, 0.6658, 0.0017], ["Si", 0.8306, 0.1624, 0.0011], ["C", 0.1646, 0.6645, 0.0117], ["C", 0.3335, 0.9999, 0.0148], ["C", 0.1694, 0.1703, 0.0126], ["C", 0.3346, 0.5036, 0.0128], ["C", 0.5021, 0.8353, 0.0122], ["C", 0.4997, 0.3357, 0.0133], ["C", 0.6677, 0.6695, 0.0153], ["C", 0.8374, 0.0005, 0.0145], ["C", 0.6665, 0.1678, 0.0146], ["C", 0.8327, 0.4972, 0.013], ["C", 0.9997, 0.834, 0.0141], ["C", 0.9992, 0.3302, 0.0145], ["Si", 0.1661, 0.6658, 0.0548], ["Si", 0.3334, 0.9998, 0.0561], ["Si", 0.1669, 0.1675, 0.0553], ["Si", 0.3336, 0.501, 0.0551], ["Si", 0.5005, 0.8334, 0.0549], ["Si", 0.4998, 0.3338, 0.0557], ["Si", 0.6667, 0.6677, 0.056], ["Si", 0.8343, 0.9994, 0.0557], ["Si", 0.6668, 0.167, 0.0559], ["Si", 0.8331, 0.4987, 0.0554], ["Si", 0.9994, 0.8337, 0.0558], ["Si", 0.9999, 0.3326, 0.0557], ["C", 0.1667, 0.5, 0.0695], ["C", 0.3333, 0.8333, 0.0695], ["C", 0.1667, 1.0, 0.0695], ["C", 0.3333, 0.3333, 0.0695], ["C", 0.5, 0.6667, 0.0695], ["C", 0.5, 0.1667, 0.0695], ["C", 0.6667, 0.5, 0.0695], ["C", 0.8333, 0.8333, 0.0695], ["C", 0.6667, 1.0, 0.0695], ["C", 0.8333, 0.3333, 0.0695], ["C", 0.0, 0.6667, 0.0695], ["C", 0.0, 0.1667, 0.0695], ["Si", 0.1667, 0.5, 0.1113], ["Si", 0.3333, 0.8333, 0.1113], ["Si", 0.1667, 1.0, 0.1113], ["Si", 0.3333, 0.3333, 0.1113], ["Si", 0.5, 0.6667, 0.1113], ["Si", 0.5, 0.1667, 0.1113], ["Si", 0.6667, 0.5, 0.1113], ["Si", 0.8333, 0.8333, 0.1113], ["Si", 0.6667, 1.0, 0.1113], ["Si", 0.8333, 0.3333, 0.1113], ["Si", 0.0, 0.6667, 0.1113], ["Si", 0.0, 0.1667, 0.1113], ["C", 0.1667, 0.6667, 0.1253], ["C", 0.3333, 0.0, 0.1253], ["C", 0.1667, 0.1667, 0.1253], ["C", 0.3333, 0.5, 0.1253], ["C", 0.5, 0.8333, 0.1253], ["C", 0.5, 0.3333, 0.1253], ["C", 0.6667, 0.6667, 0.1253], ["C", 0.8333, 0.0, 0.1253], ["C", 0.6667, 0.1667, 0.1253], ["C", 0.8333, 0.5, 0.1253], ["C", 0.0, 0.8333, 0.1253], ["C", 0.0, 0.3333, 0.1253], ["Si", 0.1667, 0.6667, 0.167], ["Si", 0.3333, 0.0, 0.167], ["Si", 0.1667, 0.1667, 0.167], ["Si", 0.3333, 0.5, 0.167], ["Si", 0.5, 0.8333, 0.167], ["Si", 0.5, 0.3333, 0.167], ["Si", 0.6667, 0.6667, 0.167], ["Si", 0.8333, 0.0, 0.167], ["Si", 0.6667, 0.1667, 0.167], ["Si", 0.8333, 0.5, 0.167], ["Si", 0.0, 0.8333, 0.167], ["Si", 0.0, 0.3333, 0.167], ["C", 1.0, 0.5, 0.1808], ["C", 0.1667, 0.8333, 0.1808], ["C", 0.0, 0.0, 0.1808], ["C", 0.1667, 0.3333, 0.1808], ["C", 0.3333, 0.6667, 0.1808], ["C", 0.3333, 0.1667, 0.1808], ["C", 0.5, 0.5, 0.1808], ["C", 0.6667, 0.8333, 0.1808], ["C", 0.5, 1.0, 0.1808], ["C", 0.6667, 0.3333, 0.1808], ["C", 0.8333, 0.6667, 0.1808], ["C", 0.8333, 0.1667, 0.1808], ["Si", 1.0, 0.5, 0.2226], ["Si", 0.1667, 0.8333, 0.2226], ["Si", 0.0, 0.0, 0.2226], ["Si", 0.1667, 0.3333, 0.2226], ["Si", 0.3333, 0.6667, 0.2226], ["Si", 0.3333, 0.1667, 0.2226], ["Si", 0.5, 0.5, 0.2226], ["Si", 0.6667, 0.8333, 0.2226], ["Si", 0.5, 1.0, 0.2226], ["Si", 0.6667, 0.3333, 0.2226], ["Si", 0.8333, 0.6667, 0.2226], ["Si", 0.8333, 0.1667, 0.2226], ["C", 0.1667, 0.6667, 0.2366], ["C", 0.3333, 0.0, 0.2366], ["C", 0.1667, 0.1667, 0.2366], ["C", 0.3333, 0.5, 0.2366], ["C", 0.5, 0.8333, 0.2366], ["C", 0.5, 0.3333, 0.2366], ["C", 0.6667, 0.6667, 0.2366], ["C", 0.8333, 0.0, 0.2366], ["C", 0.6667, 0.1667, 0.2366], ["C", 0.8333, 0.5, 0.2366], ["C", 0.0, 0.8333, 0.2366], ["C", 0.0, 0.3333, 0.2366], ["H", 0.1667, 0.6667, 0.2602], ["H", 0.3333, 0.0, 0.2602], ["H", 0.1667, 0.1667, 0.2602], ["H", 0.3333, 0.5, 0.2602], ["H", 0.5, 0.8333, 0.2602], ["H", 0.5, 0.3333, 0.2602], ["H", 0.6667, 0.6667, 0.2602], ["H", 0.8333, 0.0, 0.2602], ["H", 0.6667, 0.1667, 0.2602], ["H", 0.8333, 0.5, 0.2602], ["H", 0.0, 0.8333, 0.2602], ["H", 0.0, 0.3333, 0.2602], ["O", 0.5159, 0.0473, 0.6445], ["N", 0.4843, 0.0202, 0.786], ["O", 0.5662, 0.5052, 0.75], ["O", 0.0038, 0.4899, 0.6402], ["O", 0.4362, 0.6784, 0.9068], ["N", 0.4993, 0.1425, 0.9107], ["Si", 0.5342, 0.4726, 0.6772], ["Si", 0.5086, 0.1615, 0.9482], ["O", 0.7801, 0.2626, 0.6859], ["Si", 0.2631, 0.1593, 0.6761], ["O", 0.5079, 0.1338, 0.7305], ["N", 0.6994, 0.8382, 0.961], ["Si", 0.1687, 0.9967, 0.9487], ["O", 0.7504, 0.2567, 0.7611], ["N", 0.0278, 0.0156, 0.9599], ["N", 0.6899, 0.7791, 0.7435], ["O", 0.6222, 0.7502, 0.8634], ["Si", 0.3113, 0.6844, 0.9263], ["O", 0.0903, 0.2019, 0.8162], ["Si", 0.5659, 0.3604, 0.8205], ["O", 0.2905, 0.1588, 0.6409], ["O", 0.3648, 0.5058, 0.8606], ["O", 0.1359, 0.6925, 0.8707], ["Hf", 0.8673, 0.032, 0.9363], ["O", 0.3296, 0.8414, 0.9175], ["Si", 0.9298, 0.351, 0.7042], ["O", 0.2049, 0.998, 0.9144], ["O", 0.1977, 0.2972, 0.7406], ["O", 0.6829, 0.8452, 0.6416], ["O", 0.1668, 0.8599, 0.9649], ["Hf", 0.7134, 0.6361, 0.7769], ["O", 0.7046, 0.6645, 0.9176], ["O", 0.8287, 0.192, 0.8485], ["O", 0.974, 0.0126, 0.736], ["O", 0.435, 0.3266, 0.886], ["O", 0.6325, 0.5323, 0.816], ["N", 0.1459, 0.5361, 0.9168], ["O", 0.1045, 0.7146, 0.6863], ["O", 0.945, 0.2302, 0.7225], ["O", 0.5642, 0.2977, 0.7881], ["Si", 0.7968, 0.6009, 0.9014], ["Hf", 0.2812, 0.9456, 0.786], ["O", 0.9175, 0.4338, 0.8736], ["O", 0.8067, 0.9634, 0.691], ["O", 0.6559, 0.3329, 0.6397], ["Si", 0.0591, 0.3891, 0.9406], ["O", 0.3385, 0.1444, 0.9623], ["Hf", 0.9702, 0.1269, 0.8515], ["O", 0.0902, 0.4374, 0.6879], ["O", 0.8136, 0.6584, 0.966], ["O", 0.5076, 0.4991, 0.6431], ["O", 0.4179, 0.302, 0.6857], ["O", 0.2892, 0.6273, 0.6436], ["Si", 0.817, 0.3381, 0.8454], ["Si", 0.2464, 0.248, 0.8024], ["O", 0.4987, 0.0218, 0.9645], ["Si", 0.8299, 0.8797, 0.7198], ["Si", 0.3261, 0.3409, 0.8641], ["O", 0.2075, 0.7975, 0.8178], ["Si", 0.2453, 0.4463, 0.7593], ["O", 0.8767, 0.6144, 0.7705], ["O", 0.8134, 0.136, 0.9661], ["O", 0.6323, 0.3069, 0.9636], ["O", 0.8328, 0.1312, 0.6415], ["O", 0.3101, 0.4078, 0.7886], ["O", 0.3771, 0.5898, 0.7441], ["Hf", 0.9152, 0.4493, 0.77], ["O", 0.2492, 0.1156, 0.7876], ["Si", 0.0363, 0.5673, 0.8932], ["O", 0.8741, 0.416, 0.8142], ["Si", 0.3402, 0.9807, 0.901], ["O", 0.1635, 0.3578, 0.9631], ["N", 0.2844, 0.024, 0.6897], ["O", 0.8547, 0.6609, 0.6437], ["O", 0.6739, 0.4599, 0.6872], ["O", 0.3768, 0.2967, 0.831], ["Si", 0.2471, 0.8555, 0.6752], ["O", 0.3369, 0.6779, 0.9615], ["O", 0.8551, 0.9565, 0.8929], ["O", 0.3289, 0.963, 0.8658], ["O", 0.1626, 0.2309, 0.8726], ["O", 0.9792, 0.451, 0.9634], ["Si", 0.3609, 0.9833, 0.7197], ["O", 0.9158, 0.478, 0.7211], ["Si", 0.8249, 0.9844, 0.6558], ["Si", 0.0615, 0.1752, 0.7222], ["O", 0.879, 0.9211, 0.8388], ["O", 0.5275, 0.5338, 0.9643], ["O", 0.5191, 0.5898, 0.6969], ["O", 0.1109, 0.4694, 0.7669], ["O", 0.2424, 0.8929, 0.7442], ["Si", 0.794, 0.824, 0.8672], ["O", 0.6953, 0.4269, 0.9041], ["O", 0.9701, 0.9881, 0.6419], ["O", 0.8313, 0.6936, 0.8709], ["O", 0.8762, 0.7686, 0.7054], ["N", 0.6345, 0.306, 0.8504], ["Si", 0.2664, 0.8014, 0.8499], ["O", 0.9515, 0.6295, 0.9133], ["O", 0.1572, 0.3476, 0.6405], ["O", 0.3841, 0.8731, 0.6968], ["O", 0.2187, 0.8505, 0.6401], ["Hf", 0.5871, 0.2138, 0.6743], ["Si", 0.454, 0.6736, 0.871], ["Si", 0.5787, 0.1709, 0.7674], ["O", 0.1283, 0.1685, 0.6898], ["Si", 0.1411, 0.4802, 0.6545], ["O", 0.9699, 0.2422, 0.9214], ["Si", 0.5682, 0.2949, 0.8862], ["Si", 0.536, 0.6234, 0.7322], ["O", 0.3928, 0.7609, 0.8528], ["Si", 0.6788, 0.6744, 0.9521], ["Hf", 0.8922, 0.6207, 0.6853]]}, "definitions": "The barrier for holes is the channel's valence edge less the insulator's, and that for electrons is the insulator's conduction edge less the channel's. By our own rule, the glass's valence edge passes over one filled level for every 20 anions, which in oxides usually puts it 0.2 to 0.7 eV under the highest, and with nitrogen can put it further. Its conduction edge passes over up to as many empty levels that are spread over fewer than ten atoms.", "run_times": ["r²SCAN and HSE06 on the channel's crystal (8 atoms): 8 s on 16 vCPUs (Intel Xeon).", "melt, quench and vibrations of the glass with PET-MAD, 6 runs (116 atoms): 3,209 to 3,481 s each on 4 vCPUs (AMD EPYC).", "r²SCAN relaxation of the glass in the DFT code, 6 runs (116 atoms): 228 to 942 s each on 16 vCPUs (AMD EPYC, Intel Xeon).", "levels of the glass in the DFT code, once with HSE06 and twice with dielectric-dependent PBE0, 6 runs (116 atoms): 462 to 1,252 s each on 16 vCPUs (AMD EPYC, Intel Xeon).", "melt and quench of the insulator on the channel with PET-MAD, 10 runs (281 atoms): 629 to 1,725 s each on 16 vCPUs (AMD EPYC, Intel Xeon).", "r²SCAN relaxation of the stack in the DFT code, 10 runs (377 atoms): 152 to 531 s each on 16 vCPUs (AMD EPYC, Intel Xeon)."]}